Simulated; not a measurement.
{"formula": "SrPd7Sb2P2", "space_group": "C2/m", "property": "electric field gradients and quadrupole couplings", "method": {"name": "r²SCAN", "program": "dft", "known_error": "In our tests on 74 crystals, 83 quadrupole couplings of various elements lay typically 10% from the measured ones, and within 25% four times in five, though small ones can be far off."}, "notes": ["The gradients are for atoms at rest. Vzz is the tensor's principal value of largest size. A coupling is the size of eQVzz/h, for the isotope's tabulated quadrupole moment Q (Stone, IAEA, INDC(NDS)-0833, 2021). A site's number counts its element's sites in the structure's order.", "Spin–orbit coupling is left out, which can move the gradients at and beside Sb. In our tests it moved some heavy elements' by next to nothing, and Bi's in Bi₂Se₃ by over half."], "caution": "Some of these results are doubtful; see the notes after them.", "values": {"sites": {"Sr": {"Vzz_1e21_V_per_m2": 5.65, "asymmetry": 0.26, "isotope": "87Sr", "quadrupole_coupling_size_MHz": 41.7, "highest_NQR_line_MHz": 6.91}, "Pd1": {"Vzz_1e21_V_per_m2": null}, "Pd2": {"Vzz_1e21_V_per_m2": null}, "Pd3": {"Vzz_1e21_V_per_m2": null}, "Sb": {"Vzz_1e21_V_per_m2": -10.4, "asymmetry": 0.72, "Vzz_axis": "at 16° to its shortest bond (to Pd)", "isotope": "121Sb", "quadrupole_coupling_size_MHz": 136, "highest_NQR_line_MHz": 37.8}, "P": {"Vzz_1e21_V_per_m2": -1.84, "asymmetry": 0.02}}}, "structure": {"cell": {"a": 5.982, "b": 5.924, "c": 12.833, "beta": 93.77}, "sites": [["Sr", "2a", 0, 0, 0], ["Pd", "2b", 0, 0.5, 0], ["Pd", "4i", 0.3686, 0, 0.5906], ["Pd", "8j", 0.1304, 0.244, 0.742], ["Sb", "4i", 0.156, 0, 0.4009], ["P", "4i", 0.4007, 0, 0.826]], "relaxed_in": "r²SCAN", "starting_structure": "a calculated one from the Alexandria database"}, "ground_state": {"method": "r²SCAN", "program": "dft", "energy_above_hull_meV_per_atom": 105, "magnetic_order": "none"}, "notes_on_the_results": {"notes": ["In 10²¹ V/m², Vzz comes out as −22.7 (asymmetry 0.02) at Pd1, +1.65 (asymmetry 0.03) at Pd2 and +3.99 (asymmetry 0.69) at Pd3. That isn't given as a value, since it's what is left of large parts that cancel, on which our codes have disagreed.", "By Löwdin's projections, Sb's p orbital along the axis of Vzz holds 1.16 electrons, and the two across it 1.05 each on average. These counts move charge from anions to cations, so they compare only between sites with like neighbours, and to about 0.03 electron. In our tests an imbalance of under 0.2 electron followed the gradient poorly.", "At Sr and P, a coarser mesh of k-points may change the gradient by up to a quarter, or by 0.04 × 10²¹ V/m² where it is small."]}, "run_times": {"this_property": ["r²SCAN single point with electric field gradients, 2 runs (12 atoms): 23 s (400 k-points) and 30 s (864 k-points) on 16 vCPUs (Intel Xeon).", "r²SCAN single point (12 atoms, 400 k-points): 33 s on 16 vCPUs (Intel Xeon).", "Together these used 23 vCPU-minutes."]}}